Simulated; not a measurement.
{"formula": "Ag2InGaTe4", "space_group": "I-42m", "property": "electronic permittivity and Born charges", "method": {"name": "HSE06 perturbation theory, with the ions held, on the structure from r²SCAN+rVV10", "program": "dft", "known_error": "In our tests of HSE06 on 19 crystals without moments, the electronic permittivity was typically 2% from the measured one, and at worst 35% too low."}, "notes": ["The structure's stability wasn't tested in HSE06.", "The remaining notes are on the crystal's structure and ground state.", "r²SCAN+rVV10 puts Cu's and Ag's filled d levels too high, so such a compound's gap is typically 0.6 to 1.1 eV too narrow, and can close.", "With spin–orbit coupling a gap in r²SCAN+rVV10 is usually too narrow, so it needn't be nearer the real one than the gap without."], "caution": "Some of these results are doubtful; see the notes after them.", "values": {"electronic_permittivity": null, "refractive_index": null, "principal_refractive_indices": null, "birefringence": null, "reflectance_below_the_gap": null, "electronic_polarisability_Å3_per_formula_unit": null, "electronic_permittivity_tensor": null, "born_charges_e": null}, "structure": {"cell": {"a": 6.249, "c": 12.999}, "sites": [["Ag", "4d", 0, 0.5, 0.25], ["In", "2a", 0, 0, 0], ["Ga", "2b", 0, 0, 0.5], ["Te", "8i", 0.2372, 0.2372, 0.3763]], "relaxed_in": "r²SCAN+rVV10", "starting_structure": "a calculated one from the Alexandria database"}, "ground_state": {"method": "r²SCAN+rVV10", "program": "dft", "energy_above_hull_meV_per_atom": 18, "magnetic_order": "none"}, "notes_on_the_results": {"notes": ["The numbers that follow are only as calculated, and are too unsure to count as results. The response to a field didn't converge with the k-points of our usual mesh, and no finer one was run.", "Electronic permittivity ε∞, with the ions held: 8.15 in the plane of a and b and 8.11 along c, with a mean of 8.14. Well below the gap and above the vibrations, the mean gives a refractive index of 2.852, and the birefringence is 0.005, with the lower index for a field along c.", "Born charges in e, as means over directions: Ag +1.12, In +2.84 (principal values +2.19, +3.16 and +3.16), Ga +2.60 (principal values +2.22, +2.79 and +2.79), Te −1.92 (principal values −2.81, −1.72 and −1.23).", "Where the gap without exact exchange is narrow or closed, as it is here, HSE06's electronic permittivity can be far off.", "Spin–orbit coupling closes the gap in r²SCAN+rVV10, so these values, which leave it out, may be far off.", "The remaining notes are on the crystal's structure and ground state.", "Another structure of this formula, one from the Materials Project in space group I-4, lies 17 meV per atom below the crystal."]}, "run_times": {"this_property": ["HSE06 single point (8 atoms, 32 k-points): 18 s on 16 vCPUs (AMD EPYC).", "HSE06 DFPT permittivity and Born charges with their ground state (8 atoms, 32 k-points): 9.2 min on 32 vCPUs (AMD EPYC).", "Together these used 5.0 vCPU-hours."]}}